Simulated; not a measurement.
{"formula": "Ba3CePu2O9", "space_group": "P-3m1", "property": "relaxed structure and formation energy", "method": {"name": "r²SCAN+U (U = 1 eV on Ce and 1 eV on Pu)", "program": "dft", "known_error": "On 18 oxides and halides of Np and Pu in our tests, each left out of the fit of its elements' energies, it missed measured formation enthalpies by 0.04 eV per atom on average, but, partly against estimated enthalpies, it put some halides 0.05 to 0.27 too low."}, "notes": ["A learned potential took the relaxation's first steps, and DFT finished it. No distortion of lower symmetry was looked for, except any that an order of spins or orbitals brings, so the crystal may be unstable against one.", "The values with spin–orbit coupling rest on a further run, with no atom moved and the spins started along c. All the others leave it out.", "The hull is built from a list of measured and predicted phases of these elements, in the same method. Most of those were relaxed by a learned potential and then loosely by DFT, which in a few left the potential's cell as it was.", "The energies of the metals with a U, and of O₂, F₂ and Cl₂, each have a shift that is fitted to measured formation enthalpies.", "The density takes Pu's mass number as 244.", "A label such as Ba1 counts that element's sites, in the structure's order.", "The formation energy is relative to bcc Ba, Ce's fitted energy, Pu's fitted energy and O₂'s fitted energy.", "Our list of phases has no other structure of this formula, so none was compared.", "The moments on plutonium are the spins alone, without the orbital moment, which opposes the spin and is usually as large or larger. The real moments on plutonium, and their order, may be quite different, or they may vanish.", "Plutonium has no stable isotope, so this crystal is radioactive.", "Its gap is called direct or indirect in the zone of the magnetic cell, which is twice as large as the crystal's primitive cell and folds its bands.", "The formation energy isn't corrected for spin–orbit coupling.", "In our tests on UO₂, CeO₂ and CeF₃, the gap in r²SCAN+U was about 1 to 3 eV too narrow (against the measured gaps in Chen and Kaltsoyannis, J. Phys. Chem. C 126, 11426, 2022; Lukens et al., Chemical Science, 2023; and Itoh et al., Journal of Luminescence, 2009).", "With spin–orbit coupling a gap in r²SCAN+U is usually too narrow, so it needn't be nearer the real one than the gap without.", "r²SCAN+U can choose the wrong magnetic order, or give one to a crystal that really has none."], "caution": "Some of these results are doubtful; see the notes after them.", "structure": {"cell": {"a": 6.246, "c": 7.699}, "sites": [["Ba", "1a", 0, 0, 0], ["Ba", "2d", "1/3", "2/3", 0.3392], ["Ce", "1b", 0, 0, 0.5], ["Pu", "2d", "1/3", "2/3", 0.8347], ["O", "3e", 0.5, 0, 0], ["O", "6i", 0.1688, 0.8312, 0.6649]], "relaxed_in": "r²SCAN+U (U = 1 eV on Ce and 1 eV on Pu)", "before_relaxation": {"source": "a calculated one from the Alexandria database", "space_group": "P-3m1", "cell": {"a": 6.269, "c": 7.679}, "sites": [["Ba", "1a", 0, 0, 0], ["Ba", "2d", "1/3", "2/3", 0.3339], ["Ce", "1b", 0, 0, 0.5], ["Pu", "2d", "1/3", "2/3", 0.8358], ["O", "3e", 0.5, 0, 0], ["O", "6i", 0.1689, 0.8311, 0.67]]}}, "values": {"formation_energy_eV_per_atom": -3.373, "energy_above_hull_meV_per_atom": 43, "band_gap_eV": 1.63, "gap_is_direct": true, "least_direct_gap_eV": 1.63, "density_g_per_cm3": 7.56, "volume_Å3_per_atom": 17.34, "magnetic_order": "antiferromagnetic", "kind_of_order_is_decided_in_this_method": true, "net_moment_μB_per_formula_unit": 0.0, "band_gap_with_spin_orbit_eV": 1.44, "dimensions_of_bonding": 3, "is_polar": false, "nearest_neighbours_Å": {"Pu–O": 2.21, "Ce–O": 2.22, "Ba–O": 3.08}, "neighbours": {"Ba1": "12 O (6 at 3.12 and 6 at 3.16 Å) [BaO₁₂ cuboctahedron]", "Ba2": "12 O (3 at 3.08, 6 at 3.12 and 3 at 3.17 Å) [BaO₁₂ cuboctahedron]", "Ce": "6 O at 2.22 Å [CeO₆ octahedron]", "Pu": "6 O at 2.21 Å [PuO₆ octahedron]", "O1": "2 Pu at 2.21 Å (180° apart) and 4 Ba (2 at 3.12 and 2 at 3.17 Å)", "O2": "1 Pu at 2.21 Å, 1 Ce at 2.22 Å and 4 Ba (1 at 3.08, 2 at 3.12 and 1 at 3.16 Å)"}, "shortest_distances_of_other_pairs_Å": {"Ba–Ce": 3.81, "Ba–Pu": 3.82}, "lowest_mixture_of_other_formulas": [{"formula": "Ba2CePuO6", "space_group": "P2_1/c", "share_of_atoms": 0.667, "formation_energy_eV_per_atom": -3.434, "structure_is_from": "Alexandria"}, {"formula": "BaPuO3", "space_group": "Pnma", "share_of_atoms": 0.333, "formation_energy_eV_per_atom": -3.381, "structure_is_from": "the Materials Project"}], "energy_above_that_mixture_meV_per_atom": 43}, "notes_on_the_results": {"notes": ["Through its 12 O, Ba1 shares faces with 6 Ba, 2 Ce and 6 Pu, and corners with 12 Ba. Through its 12 O, Ba2 shares faces with 6 Ba, 3 Ce and 5 Pu, and corners with 12 Ba. Through its 6 O, Ce shares faces with 8 Ba, and corners with 6 Pu. Through its 6 O, Pu shares faces with 8 Ba, and corners with 3 Ce and 3 Pu (Pu–O–Pu 180°).", "Occupations of the f shells' natural orbitals, out of 1 for each spin, with U = 1 eV on Ce and 1 eV on Pu: Ce, majority 0.13, 0.11 × 2, 0.04 × 3, 0.00 and minority 0.11 × 3, 0.04 × 3, 0.00; Pu, majority 0.99 × 4, 0.17 × 2, 0.14 and minority 0.12 × 3, 0.04 × 3, 0.00. These 5f orbitals are found without spin–orbit coupling, which would mix them, so the real states are combinations of them.", "The electrons with a U may settle in several states, and this is the lowest that a search found in this cell."]}, "run_times": {"relaxation_and_ground_state": ["The learned potential PET-OMat, first guess at the structure, which DFT may not use (15 atoms): 11 s on 4 vCPUs (Intel Xeon).", "r²SCAN+U single point, 8 runs (spin-polarised): from 41 s (15 atoms, 36 k-points, light settings) to 2.2 min (15 atoms, 144 k-points) on 4 vCPUs (Intel Xeon), summing to 8.5 min.", "r²SCAN+U single point, 7 runs (30 atoms, spin-polarised): from 40 s to 80 s (both of those: 32 k-points, light settings) on 16 vCPUs (Intel Xeon), summing to 6.7 min.", "r²SCAN+U search for the lowest filling of the orbitals, 2 runs (spin-polarised, light settings): 34 s (30 atoms, 9 k-points) and 1.7 min (15 atoms, 18 k-points) on 4 vCPUs (Intel Xeon).", "r²SCAN+U relaxation (15 atoms, 36 k-points, spin-polarised, 8 steps): 61 s on 16 vCPUs (Intel Xeon).", "r²SCAN+U single point with band energies, 3 runs (30 atoms, spin-polarised): from 37 s (36 k-points, bands at 8 k-points) to 4.6 min (72 k-points, bands at 16 k-points) on 16 vCPUs (Intel Xeon), summing to 6.7 min.", "r²SCAN+U+SOC single point with band energies, 2 runs (30 atoms, 36 k-points): 7.0 min (bands at 8 k-points) and 29 min (with a search for the band edges over many further k-points) on 16 vCPUs (Intel Xeon).", "Together these used 14 vCPU-hours."]}}